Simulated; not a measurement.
{"formula": "Ta6Nb5Rh", "space_group": "Immm", "property": "relaxed structure and formation energy", "method": {"name": "r²SCAN", "program": "dft", "known_error": "On alloys and other crystals with few anions or none in our tests, it missed measured formation enthalpies by 0.05 eV per atom and volumes by 1.5% on average. Its competing phases and elements may have used any of our builds. Put on one zero, their energies agreed within 0.13 meV per atom in nine of ten, but about one magnetic run in fifty ended in another state."}, "notes": ["A learned potential took the relaxation's first steps, and DFT finished it. No distortion of lower symmetry was looked for, except any that an order of spins or orbitals brings, so the crystal may be unstable against one.", "The values with spin–orbit coupling rest on a further run, with no atom moved. All the others leave it out.", "The hull is built from a list of measured and predicted phases of these elements, in the same method. Most of those were relaxed by a learned potential and then loosely by DFT, which in a few left the potential's cell as it was.", "In our tests the cohesive energies of 22 transition metals missed by 0.4 eV per atom on average, and a compound carries its elements' errors in proportion.", "The states at the Fermi level are averaged over about 0.1 eV.", "A label such as Ta1 counts that element's sites, in the structure's order.", "The formation energy is relative to bcc Ta, bcc Nb and fcc Rh.", "Our list of phases has no other structure of this formula, so none was compared."], "values": {"formation_energy_eV_per_atom": -0.123, "energy_above_hull_meV_per_atom": 19, "cohesive_energy_eV_per_atom": 7.23, "band_gap_eV": 0.0, "states_at_fermi_level_per_eV_per_atom": 0.93, "unenhanced_sommerfeld_coefficient_mJ_per_K2_per_mol_of_atoms": 2.18, "density_g_per_cm3": 13.03, "volume_Å3_per_atom": 17.56, "magnetic_order": "none", "formation_energy_with_spin_orbit_eV_per_atom": -0.126, "band_gap_with_spin_orbit_eV": 0.0, "states_at_fermi_level_with_spin_orbit_per_eV_per_atom": 0.94, "dimensions_of_bonding": 3, "is_polar": false, "nearest_neighbours_Å": {"Ta–Rh": 2.8, "Ta–Nb": 2.81}, "neighbours": {"Ta1": "6 Nb (4 at 2.81 and 2 at 2.86 Å), 2 Rh at 2.84 Å and 6 Ta (1 at 3.24, 4 at 3.26 and 1 at 3.32 Å)", "Ta2": "1 Rh at 2.80 Å, 7 Nb at 2.81 to 2.86 Å and 6 Ta (3 at 3.26, 1 at 3.29 and 2 at 3.30 Å)", "Nb1": "8 Ta (4 at 2.81 and 4 at 2.86 Å), 4 Nb at 3.26 Å and 2 Rh at 3.28 Å", "Nb2": "8 Ta (2 at 2.81, 2 at 2.85 and 4 at 2.86 Å) and 6 Nb (2 at 3.26, 2 at 3.28 and 2 at 3.29 Å)", "Nb3": "8 Ta (2 at 2.81, 2 at 2.84 and 4 at 2.85 Å), 2 Rh at 3.27 Å and 4 Nb (2 at 3.28 and 2 at 3.29 Å)", "Rh": "8 Ta (4 at 2.80 and 4 at 2.84 Å) and 6 Nb (4 at 3.27 and 2 at 3.28 Å)"}, "lowest_mixture_of_other_formulas": [{"formula": "Ta4Nb4Rh", "space_group": "I4/mmm", "share_of_atoms": 0.75, "formation_energy_eV_per_atom": -0.186, "structure_is_from": "Alexandria"}, {"formula": "Ta2Nb3", "space_group": "C2/m", "share_of_atoms": 0.139, "formation_energy_eV_per_atom": -0.005, "structure_is_by_analogy": true}, {"formula": "Ta", "space_group": "P-42_1m", "share_of_atoms": 0.111, "formation_energy_eV_per_atom": -0.01, "lies_below_the_elements_reference": true, "structure_is_from": "the Materials Project"}], "energy_above_that_mixture_meV_per_atom": 19}, "structure": {"cell": {"a": 4.672, "b": 6.555, "c": 13.76}, "sites": [["Ta", "4g", 0, 0.2529, 0], ["Ta", "8l", 0, 0.2488, 0.3346], ["Nb", "2b", 0, 0.5, 0.5], ["Nb", "4i", 0, 0, 0.1648], ["Nb", "4j", 0.5, 0, 0.3333], ["Rh", "2c", 0.5, 0.5, 0]], "relaxed_in": "r²SCAN", "before_relaxation": {"source": "a calculated one from the Alexandria database", "space_group": "Immm", "cell": {"a": 4.699, "b": 6.595, "c": 13.829}, "sites": [["Ta", "4g", 0, 0.2522, 0], ["Ta", "8l", 0, 0.2492, 0.3343], ["Nb", "2b", 0, 0.5, 0.5], ["Nb", "4i", 0, 0, 0.1648], ["Nb", "4j", 0.5, 0, 0.3332], ["Rh", "2c", 0.5, 0.5, 0]]}}, "notes_on_the_results": {"notes": ["The relaxed crystal is itself among the listed phases, one from Alexandria.", "No lower state came from starting with parallel or opposed spins."]}, "run_times": {"relaxation_and_ground_state": ["The learned potential PET-MAD, first guess at the structure, which DFT may not use (12 atoms): 12 s on 4 vCPUs (AMD EPYC).", "r²SCAN single point, 20 runs (12 atoms): from 9 s to 67 s (both of those: 160 k-points, spin-polarised, light settings) on 4 vCPUs, summing to 8.6 min.", "r²SCAN relaxation (12 atoms, 200 k-points, 6 steps): 21 s on 4 vCPUs (Intel Xeon 6975P-C).", "r²SCAN relaxation (12 atoms, 432 k-points, 4 steps): 17 s on 16 vCPUs (AMD EPYC).", "r²SCAN single point with band energies (12 atoms, 192 k-points, bands at 175 k-points): 77 s on 4 vCPUs (AMD EPYC 7R13).", "r²SCAN single point with density of states (12 atoms, 135 k-points, 1,080-point k-mesh for the density of states): 18 s on 4 vCPUs (Intel Xeon 6975P-C).", "r²SCAN+SOC single point with density of states (12 atoms, 135 k-points, 1,080-point k-mesh for the density of states): 4 s on one H100 GPU.", "Together these used 47 vCPU-minutes and 4 s of an H100."]}}